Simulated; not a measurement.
{"property": "capture of carriers at a defect's level", "host": "monoclinic HfO₂", "formula": "HfO2", "space_group": "P2_1/c", "defect": "In on a site of Hf next to Ta on a site of Hf", "symbol": "In_Hf–Ta_Hf", "level": "(+1/0)", "series": ["Capture at the levels of In_Hf–Ta_Hf in monoclinic HfO₂", "Capture at the (+1/0) level of In_Hf in monoclinic HfO₂, alone and with a neighbouring defect", "Capture at the (+1/0) level of Ta_Hf in monoclinic HfO₂, alone and with a neighbouring defect"], "method": "Every value is calculated by DFT, and not measured, in our plane-wave PAW DFT code. Each is under its method's name: the screened hybrid HSE06; DD-r²SCAN, which is r²SCAN with a share of 1/ε∞ = 0.22 of unscreened exact exchange; the middle-range hybrid HISS; or plain r²SCAN, whose gap is too narrow. The cell has 144 sites, on r²SCAN's lattice, with one mean-value k-point and smooth cutoffs centred on 510 eV (HSE06 and HISS) and 540 eV (DD-r²SCAN and r²SCAN). Each charge's start came from a search of many sites, shapes and spins in r²SCAN and HSE06, on an earlier build. HSE06 relaxed those starts. To find two states that a downhill path joins, one charge's structure is then given the other charge and relaxed. Each method relaxed both states at those spins, and followed each along the line through the minima, with closed shells kept unpolarised. Lower electronic states were searched for at both minima's structures, and not at the other points. The points take a looser SCF tolerance than the default, which moved a test's energy by under 0.2 meV. Where the carrier leaves its orbital on the defect, the difference of the two curves is extended as a straight line. Levels have Kumagai and Oba's correction (Phys. Rev. B 89, 195205), and count from that method's own band edges. The ions beyond the cell are added, as a second vibration that a point charge displaces, to the relaxation energies, Huang–Rhys factors, light, barriers and cross-sections. Cross-sections follow Alkauskas, Yan and Van de Walle (Phys. Rev. B 90, 075202), on each method's anharmonic curves. All take HSE06's electron–phonon coupling with the bands within 26 meV of the edge, uncorrected for the cell's charge, and a point charge's Sommerfeld factor at HSE06's harmonic mean mass. That analysis is by our own code. There is no spin–orbit coupling, dispersion term, vibrational entropy or narrowing of the gap by vibrations.", "lab_check": {"result": "This kind missed most of the marks that were set before it was compared with measurements. Only its levels passed. The figures are HSE06's, mostly for Si, Ge and GaN, and no gate oxide or silicon nitride was checked.", "levels": "Passed in HSE06 and DD-r²SCAN, and missed in the other two. 55 of 57 were found, and missed by 0.13 eV on average (10% of the gap), and by up to 0.67. DD-r²SCAN's missed by 0.13, HISS's by 0.18 and r²SCAN's by 0.28. Differences within a host missed by 0.14 eV, which is 90% of their mean size, though those over 0.2 eV had the right sign in 93% of pairs. The only three in oxides (Ga₂O₃ and ZnO) were all about 0.4 eV too shallow (34 to 71% of their depth). HSE06's gaps of GaN and AlN are 8% too narrow, and the other hybrids' 5 to 16% too wide. Oxides' gaps may be further off.", "relaxation_energies": "Missed. 20 were too large by 0.17 eV on average (53% of the measured mean), as an offset and not a factor, and the other hybrids' were larger still. In GaN about 0.07 eV of that comes from how the measured ones are defined. Changes within a host were good to 28%, and those over 0.1 eV had the right sign in 96% of pairs. Ten phonon energies were 37% too low, largely as they leave out the ions beyond the cell.", "light": "Missed. All 16 energies were too low, by 0.45 eV on average (17%; DD-r²SCAN's missed by 12% and HISS's by 11%) and by up to 1.3 in ZnO, though changes over 0.2 eV within a host all had the right sign. Ten widths in GaN were within 11% on average, but their order was unreliable.", "cross_sections": "Missed badly. 30 of 44 got a value. The 16 that release under three times their relaxation energy were off by a median factor of 10, and by up to 10⁵. The other 14 were off by a median factor of about 6,000, and by up to 10¹⁰ or more, nearly all too low, as were all 7 at attractive centres.", "barriers": "Missed. The cross-sections' own had a value for only 11, which missed by 0.02 eV on average, or as much as their size. Of the 16 classical barriers on the curves, 8 were under 0.1 eV, and the rest were 0.12 to 2.3 eV. So a high barrier or a small cross-section here doesn't show that the real capture is slow."}, "known_error": "A random sample, of 69 levels of 25 defects, was repeated in HSE06 in a cell about twice as large, at one k-point. In gaps over 2 eV the levels moved by 0.3% of the gap on average, the relaxation energies by 1.5% of their mean and the barriers by 5% of theirs. In narrower gaps those were 1.3%, 7% and 27%, the last mostly in a few cases. Cross-sections typically moved under twofold, but at worst by over 10⁵ (in Ge). By the later, fuller set of those repeats, about one in nine distances between the minima, and one in seven Huang–Rhys factors, moved by 10% or more. Searching 26 crossings in all coordinates changed their barriers by about 20% of their mean, and lowered 5 by over 0.1 eV. In a small cell, VASP's HSE06 repeated 172 sums of the two relaxation energies to 0.3% of their mean in the wider gaps, and to 0.5% in the narrower. In one more it ended in another electronic state, and was 55% higher. A barrier that rests on an extended curve is rough. Searching 61 defects again, with three times the random moves, found a lower state at 7 of their 183 stable charges (4%).", "definitions": "Q is the mass-weighted distance along the straight line from the higher charge's minimum (x = 0) to the lower's (x = 1). A charge's relaxation energy is its energy at the other's structure above its own minimum. Its phonon energy is from the cell's curvature along Q about that minimum, and its Huang–Rhys factor counts the phonons in its relaxation. A barrier on the curves is the least classical energy at which the two states meet, with the carrier at its band's edge. Tunnelling or a crossing off the line can make a real activation energy far lower, and a repulsive centre's field adds to it. Marcus's is (released − λ)²/4λ, for the mean relaxation energy λ, where the two are within twofold. A capture is inverted if it releases more than the final charge's relaxation energy. Light's energies are vertical ones, between the level and that band's edge. They're given where they lie in the gap and both charges keep the carrier on the defect, and don't show that it glows. A width is at half height, for a Gaussian. It takes one vibration along the line for all those in the cell, and so is narrower than they would give wherever soft and stiff ones both take part. A cross-section is for direct capture by many phonons alone, into one final structure, and is the coefficient over √(3kT/m), with the density-of-states mass. It leaves out capture through excited or hydrogen-like states, other vibrations, Auger capture and light, so a real one can be far larger. The carrier is taken to be in its band, though many oxides trap holes by themselves. A host's atom between the sites, with an empty site beside it, has sometimes just swung aside by about 1 Å, with its bonds whole. A small v is a vacancy.", "notes_with_values_in_HSE06_unless_they_name_another_method": ["In this host HSE06 traps a hole with no defect, about 0.11 eV from its band's edge. So a defect binds one only by as much as its level is deeper than that.", "Some of these results are doubtful; see the notes after them."], "band_gap_eV": {"HSE06": 5.72, "DD-r²SCAN": 6.58, "HISS": 6.58, "r²SCAN": 4.59}, "level_above_valence_band_eV": {"HSE06": 0.36, "DD-r²SCAN": 0.85, "HISS": 0.89}, "distance_between_the_minima_u½Å": {"HSE06": 3.2, "DD-r²SCAN": 3.33, "HISS": 3.42}, "longest_move_of_an_atom_Å": {"HSE06": 0.16, "DD-r²SCAN": 0.17, "HISS": 0.17}, "part_of_each_relaxation_energy_from_ions_beyond_the_cell_eV": 0.28, "states": [{"charge": 1, "net_spin_μB": 1, "structure_in_HSE06": "One In lies on a 7-fold site of Hf, with 7 O at 2.10 to 2.37 Å. One Ta lies on a 7-fold site of Hf, with 7 O at 1.93 to 2.25 Å. Those two atoms are 3.31 Å apart.", "relaxation_is_a_rough_one_from_an_extended_curve_in": "HSE06, DD-r²SCAN and HISS", "relaxation_energy_eV": {"HSE06": 1.05, "DD-r²SCAN": 1.14, "HISS": 1.35}, "phonon_energy_meV": {"HSE06": 26, "DD-r²SCAN": 27, "HISS": 28}, "Huang_Rhys_factor": {"HSE06": 33.0, "DD-r²SCAN": 35.0, "HISS": 42.0}}, {"charge": 0, "net_spin_μB": 0, "structure_in_HSE06": "One In lies on a 7-fold site of Hf, with 7 O at 2.10 to 2.38 Å. One Ta lies on a 7-fold site of Hf, with 7 O at 1.92 to 2.22 Å. Those two atoms are 3.30 Å apart.", "relaxation_energy_eV": {"HSE06": 1.25, "DD-r²SCAN": 1.34, "HISS": 1.43}, "phonon_energy_meV": {"HSE06": 29, "DD-r²SCAN": 29, "HISS": 30}, "Huang_Rhys_factor": {"HSE06": 37.0, "DD-r²SCAN": 40.0, "HISS": 42.0}}], "electron_capture": {"reaction": "In_Hf–Ta_Hf(+1) + e⁻ → In_Hf–Ta_Hf(0)", "centre": "attractive", "energy_released_eV": {"HSE06": 5.36, "DD-r²SCAN": 5.73, "HISS": 5.69}, "barrier_on_the_curves_eV": {"HSE06": "over 2.5", "DD-r²SCAN": "over 2.5", "HISS": "over 2.5"}, "Marcus's_barrier_eV": {"HSE06": "over 2.5", "DD-r²SCAN": "over 2.5", "HISS": "over 2.5"}, "emitted_light_eV": {"HSE06": 4.11, "DD-r²SCAN": 4.38, "HISS": 4.26}, "its_width_at_0_K_eV": {"HSE06": 0.53, "DD-r²SCAN": 0.54, "HISS": 0.55}, "doubts_on_the_cross_section": "In HSE06 the capture releases over three times its relaxation energy, where one vibration gives far too little, and other routes usually take over. An attractive centre often captures much faster through its hydrogen-like states.", "direct_multiphonon_cross_section_at_300_K_cm²": {"HSE06": "under 1e-24", "DD-r²SCAN": "under 1e-24", "HISS": "under 1e-24"}, "in_HSE06": {"coupling_eV_per_u½Å": 0.0082, "coupling_taken_at": "In_Hf–Ta_Hf(+1)", "Sommerfeld_factor_at_300_K": 10.0}}, "hole_capture": {"reaction": "In_Hf–Ta_Hf(0) + h⁺ → In_Hf–Ta_Hf(+1)", "centre": "neutral", "energy_released_eV": {"HSE06": 0.36, "DD-r²SCAN": 0.85, "HISS": 0.89}, "barrier_rests_on_an_extended_curve_in": "HSE06, DD-r²SCAN and HISS", "barrier_on_the_curves_eV": {"HSE06": 0.12, "DD-r²SCAN": 0.02, "HISS": 0.04}, "Marcus's_barrier_eV": {"HSE06": 0.14, "DD-r²SCAN": 0.03, "HISS": 0.05}, "absorbed_light_that_frees_the_carrier_eV": {"HSE06": 1.61, "DD-r²SCAN": 2.2, "HISS": 2.32}, "doubts_on_the_cross_section": "A value over 1.4e-14 cm² passes what s-wave scattering allows at 300 K, so it only shows that the capture is very fast.", "direct_multiphonon_cross_section_at_300_K_cm²": {"HSE06": 9e-16, "DD-r²SCAN": 5.1e-14, "HISS": 2.1e-14}, "its_range_among_the_hybrids_in_decades": 1.8, "in_HSE06": {"coupling_eV_per_u½Å": 0.052, "coupling_taken_at": "In_Hf–Ta_Hf(+1)", "Sommerfeld_factor_at_300_K": 1.0, "coefficient_at_300_K_cm³_per_s": 6e-09, "cross_section_cm²": {"150 K": 1.7e-16, "450 K": 2e-15}, "its_activation_energy_near_300_K_eV": 0.06}}, "agreement_between_methods": {"the_level_lies": {"in the gap's lower half": "HSE06, DD-r²SCAN and HISS"}, "the_lower_barrier_on_the_curves_is": {"the hole's": "HSE06, DD-r²SCAN and HISS"}, "the_electron's_capture_is": {"inverted": "HSE06, DD-r²SCAN and HISS"}, "the_hole's_capture_is": {"not inverted": "HSE06, DD-r²SCAN and HISS"}, "range_of_λ_among_the_hybrids_as_percent_of_its_mean": 19}, "atoms_in_HSE06": {"orbital_that_takes_the_carrier": "By Löwdin's projections at x = 0.5 and one k-point, which can make like atoms differ, it has 61% on O10 (mostly p), 8% on O14 (mostly p) and 8% on O13 (mostly p), and 6% on the half of the atoms that is furthest from the defect.", "bonds_and_near_distances_that_change_most_Å_from_+1_to_0": ["Hf2–O10 2.144 → 2.008", "Hf1–O10 2.232 → 2.099", "Hf2–O16 2.084 → 2.187", "O10–In1 2.197 → 2.098", "Hf2–O15 2.168 → 2.264", "O8–In1 2.194 → 2.271"], "columns": "atom | place at x = 0, in Å from the defect's middle | move to x = 1, in Å | moments at x = 0 and 1, in μB | Bader charges likewise", "nearest_atoms": ["In1 | -1.25 0.16 -1.07 | 0.07 0.07 -0.04 | 0.01 0.00 | 2.06 2.05", "Ta1 | 1.25 -0.16 1.07 | 0.00 -0.01 0.01 | 0.00 0.00 | 3.10 3.10", "O1 | -0.32 0.94 0.85 | 0.00 -0.03 0.05 | 0.01 0.00 | -1.29 -1.29", "O2 | 0.11 -1.58 1.75 | 0.01 -0.02 0.01 | 0.00 0.00 | -1.31 -1.32", "O3 | 0.62 -0.75 -0.77 | 0.00 -0.04 0.03 | 0.01 0.00 | -1.30 -1.31", "O4 | 1.89 1.26 2.42 | 0.01 0.01 0.01 | 0.00 0.00 | -1.38 -1.38", "O5 | 2.79 -1.22 0.15 | 0.02 -0.01 0.00 | 0.00 0.00 | -1.38 -1.38", "O6 | -1.90 -1.23 -2.55 | 0.02 0.02 -0.01 | 0.00 0.00 | -1.38 -1.38", "O7 | -2.75 1.41 -0.09 | 0.01 0.01 0.00 | 0.00 0.00 | -1.39 -1.40", "O8 | -2.33 -1.33 0.12 | 0.02 0.01 -0.01 | 0.00 0.00 | -1.38 -1.38", "O9 | 2.36 -1.17 2.67 | 0.00 0.01 0.00 | 0.00 0.00 | -1.39 -1.39", "O10 | 0.03 1.77 -1.84 | -0.07 0.06 0.00 | 0.78 0.00 | -0.82 -1.34", "O11 | 2.34 1.40 -0.12 | -0.02 -0.03 0.01 | 0.00 0.00 | -1.39 -1.40", "O12 | -2.33 1.38 -2.80 | -0.06 0.00 -0.01 | 0.00 0.00 | -1.39 -1.39", "Hf1 | -0.81 2.49 -3.78 | 0.03 -0.05 0.07 | 0.00 0.00 | 2.77 2.77", "O13 | 0.40 0.95 -4.38 | 0.01 -0.01 -0.08 | 0.06 0.00 | -1.33 -1.36", "Hf2 | 1.81 2.93 -1.55 | -0.15 -0.07 -0.01 | 0.00 0.00 | 2.76 2.77", "O14 | 0.49 4.29 -0.82 | 0.04 0.12 -0.02 | 0.06 0.00 | -1.34 -1.36", "O15 | 2.85 3.92 0.08 | -0.02 -0.02 0.01 | 0.00 0.00 | -1.41 -1.41", "O16 | 3.30 4.02 -2.53 | -0.03 -0.02 0.00 | 0.00 0.00 | -1.40 -1.41"]}, "curves_in_HSE06": {"columns": "x | Q in u½Å | the cell's energy in eV above its own minimum, of In_Hf–Ta_Hf(+1) | of In_Hf–Ta_Hf(0). Brackets mark a point that the curve leaves out, as one charge's electrons are changing their state there or before it, and a dash one that wasn't obtained.", "points": ["-1.72 | -5.50 | 2.601 | 6.607", "-1.27 | -4.05 | 1.402 | 4.674", "-0.84 | -2.67 | 0.605 | 3.126", "-0.42 | -1.35 | 0.152 | 1.916", "0.00 | 0.00 | 0.000 | 0.969", "0.25 | 0.80 | 0.050 | 0.553", "0.50 | 1.60 | 0.188 | 0.250", "0.75 | 2.40 | (0.357) | 0.063", "1.00 | 3.20 | (0.400) | 0.000", "1.37 | 4.39 | (0.535) | 0.147", "1.75 | 5.59 | (0.971) | 0.611", "2.12 | 6.79 | (1.741) | 1.412", "2.50 | 8.01 | (2.909) | 2.614"]}, "repeats": {"HSE06_in_96_sites_at_one_k_point": {"note": "A relaxation energy is a rough one, from an extended curve.", "level_above_valence_band_eV": 0.38, "distance_u½Å": 3.18, "relaxation_energies_eV": [1.06, 1.25], "barriers_eV": {"electron": "over 2.5"}}, "HSE06_in_288_sites_at_one_k_point": {"note": "A relaxation energy is a rough one, from an extended curve.", "level_above_valence_band_eV": 0.37, "distance_u½Å": 3.3, "relaxation_energies_eV": [1.05, 1.25], "barriers_eV": {"electron": "over 2.5"}, "cross_sections_at_300_K_cm²": {"electron": "under 1e-24", "hole": 7.7e-16}}}, "host_crystal": {"primitive_cell_Å": ["5.1136 0.0000 -0.0068", "0.0000 5.1816 0.0000", "-0.8647 0.0000 5.2237"], "supercell_matrix": [[-1, 2, -1], [1, 2, 1], [2, -1, -1]], "nearest_image_Å": 12.4, "means_over_directions_in_r²SCAN": {"optical_permittivity": 4.55, "static_permittivity": 17.6, "mean_longitudinal_optical_phonon_meV": 83}, "masses_of_one_band_and_valley_in_HSE06": {"electron": {"density_of_states": 1.6, "harmonic_mean": 1.3}, "hole": {"density_of_states": 3.1, "harmonic_mean": 2.7}}}, "notes_on_the_results": {"notes_with_values_in_HSE06_unless_they_name_another_method": ["In r²SCAN a carrier spread over the cell on relaxing, so there are no values.", "With no defect, this host traps two holes in HSE06 as an O–O bond, and this level is little deeper than that, if at all. "]}, "run_times": ["HSE06 relaxation and search for lower electronic states in our DFT code, 3 runs (144 atoms): 31 to 44 s each on one H100.", "HSE06 in our DFT code: both charges' relaxations, the points of both curves, and the searches for lower electronic states, 3 runs (96 to 288 atoms): 157 to 1,159 s each on one H100.", "HSE06 relaxation of the perfect supercell, and band edges in the primitive cell, in our DFT code, 3 runs (96 to 288 atoms): 12 to 42 s each on one H200.", "HSE06 electron–phonon couplings with the band edges in our DFT code, 2 runs (144 to 288 atoms): 130 to 595 s each on one H100.", "DD-r²SCAN in our DFT code: both charges' relaxations, the points of both curves, and the searches for lower electronic states (144 atoms): 344 s on one H100.", "DD-r²SCAN relaxation of the perfect supercell, and band edges in the primitive cell, in our DFT code (144 atoms): 17 s on one H200.", "HISS in our DFT code: both charges' relaxations, the points of both curves, and the searches for lower electronic states (144 atoms): 413 s on one H100.", "HISS relaxation of the perfect supercell, and band edges in the primitive cell, in our DFT code (144 atoms): 49 s on one H200.", "r²SCAN in our DFT code: both charges' relaxations, the points of both curves, and the searches for lower electronic states (144 atoms): 1,340 s on 32 vCPUs (AMD EPYC 9755).", "r²SCAN relaxation of the perfect supercell, and band edges in the primitive cell, in our DFT code (144 atoms): 20 s on 32 vCPUs (AMD EPYC)."]}